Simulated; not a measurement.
{"formula": "Sc4NiSi8", "space_group": "Pmm2", "property": "Bader charges", "method": {"name": "r²SCAN, with Bader's analysis of the density", "program": "our DFT code", "known_error": "In our tests on over 100 crystals, our DFT code's and VASP's mean charges of an element differed by 0.01 e in the median, and by about 0.3 e at most, in perchlorates, where our DFT code's match a calculation with all the electrons."}, "notes": ["Sites are numbered by element in the order of the structure's list, and are given only where an element's atoms differ by 0.05 e or more.", "A Bader charge is not an oxidation state: in a salt it's usually smaller, and in an alloy it also counts how the atoms share the space.", "Our own script averages the atoms' charges, and gives any maximum of the density on a bond between two like atoms of a non-metal or metalloid to those atoms.", "Electrons between the atoms, as in an electride, count as an atom's unless the density has a maximum there."], "values": {"mean_charges_e": {"Sc": 1.51, "Ni": -1.2, "Si": -0.61}, "charges_of_unlike_sites_e": {"Sc1": 1.49, "Sc2": 1.48, "Sc3": 1.48, "Sc4": 1.59, "Si1": -0.57, "Si2": -0.78, "Si3": -0.86, "Si4": -0.17, "Si5": -0.83, "Si6": -0.14, "Si7": -0.89, "Si8": -0.59}, "mean_basin_volumes_Å3": {"Sc": 10.7, "Ni": 14.9, "Si": 19.2}}, "structure": {"cell": {"a": 3.717, "b": 3.776, "c": 15.037}, "sites": [["Sc", "1a", 0, 0, 0], ["Sc", "1b", 0, 0.5, 0.4897], ["Sc", "1c", 0.5, 0, 0.2033], ["Sc", "1d", 0.5, 0.5, 0.7008], ["Ni", "1a", 0, 0, 0.7816], ["Si", "1a", 0, 0, 0.3473], ["Si", "1a", 0, 0, 0.6353], ["Si", "1b", 0, 0.5, 0.1534], ["Si", "1b", 0, 0.5, 0.8615], ["Si", "1c", 0.5, 0, 0.5399], ["Si", "1c", 0.5, 0, 0.8626], ["Si", "1d", 0.5, 0.5, 0.0557], ["Si", "1d", 0.5, 0.5, 0.345]], "relaxed_in": "r²SCAN", "starting_structure": "a calculated one from the Alexandria database"}, "ground_state": {"method": "r²SCAN", "program": "our DFT code", "energy_above_hull_meV_per_atom": 69, "magnetic_order": "none"}, "run_times": {"this_property": ["Our DFT code, r²SCAN single point with Bader charges (13 atoms, 462 k-points): 21 s on 16 vCPUs (AMD EPYC)."]}}